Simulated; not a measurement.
{"formula": "Fr4HgP2", "space_group": "R-3m", "property": "refractive index and optical absorption", "method": {"name": "r²SCAN+rVV10 by independent particles, moved to HSE06's gap, without excitons, local fields, phonons or spin–orbit coupling", "program": "dft", "known_error": "In our tests on 54 crystals with direct gaps over 1.2 eV, it missed the refractive index measured below the gap by 3% on average, while Abbe numbers were about a quarter too high, and absorption near the edge was often only half the measured."}, "notes": ["If p, d or f levels of Hg form a band edge, spin–orbit coupling mixes them, which can brighten a weak or forbidden transition, though not one that parity forbids, and can shrink the spread between polarisations.", "The remaining notes are on the crystal's structure and ground state.", "Nearly all the compounds of Fr from which the hull is built are copies of like elements' compounds, so a missing competing phase is likelier than usual.", "Without spin–orbit coupling, a narrow gap in r²SCAN+rVV10 of a compound of Sb, Te, Hg or Tl can be too wide as well as too narrow."], "caution": "Some of these results are doubtful; see the notes after them.", "values": {"refractive_index_at_long_wavelengths": 2.43, "electronic_permittivity": 5.9, "refractive_index_at_589_nm": 3.16, "refractive_index_at_589_nm_by_polarisation": {"across c": 3.01, "along c": 3.43}, "birefringence_at_long_wavelengths": 0.361, "birefringence_at_589_nm": 0.417, "abbe_number": null, "onset_of_direct_absorption_at_1_per_μm_eV": 2.05, "onset_above_band_gap_eV": 1.09, "onset_of_direct_absorption_at_10_per_μm_eV": 2.33, "direct_absorption_at_589_nm_per_μm": 3.2, "efficiency_of_an_ideal_solar_cell_0.5_μm_thick_by_direct_absorption_percent": 9.6}, "structure": {"cell": {"a": 6.241, "c": 28.419}, "sites": [["Fr", "6c", 0, 0, 0.2084], ["Fr", "6c", 0, 0, 0.3797], ["Hg", "3a", 0, 0, 0], ["P", "6c", 0, 0, 0.0842]], "relaxed_in": "r²SCAN+rVV10", "starting_structure": "a guess, made by putting other elements into another crystal's structure, with its cell estimated from like compounds, by learned potentials and a fit to DFT's volumes"}, "ground_state": {"method": "r²SCAN+rVV10", "program": "dft", "energy_above_hull_meV_per_atom": 0, "magnetic_order": "none"}, "notes_on_the_results": {"notes": ["Every transition is moved up by 0.42 eV, which makes the least direct gap 1.33 eV, as in HSE06. The band gap in HSE06 is 0.96 eV, and without phonons nothing is absorbed between the two.", "The transition across r²SCAN+rVV10's least direct gap, at Γ, is forbidden or nearly so: its Kane energy 2|p|²/m is under 0.01 eV. The first transition at that point whose mean Kane energy is 1 eV or more lies 0.81 eV higher.", "Direct absorption that is under 1 per μm, but can still matter in a thick piece, begins at the least direct gap of 1.33 eV.", "Some polarisation reaches 1 per μm at 2.04 eV, and at 2.16 eV all of them do, a spread of 0.12 eV. By axis, it is first reached at 2.04 eV across c and 2.16 eV along c.", "Up to 8 eV, the mean ε₂, smoothed by 0.1 eV, has peaks of 10 at 2.8 eV, 5.8 at 4.2 eV and 5.4 at 6.3 eV.", "Light of 589 nm lies above the direct gap, so the index there is the real part of a complex one, which we haven't tested and which can change fast with the wavelength. The mean index rises by 0.5246 from 656 to 486 nm, for an Abbe number of 4.1, which doesn't count, since the crystal absorbs at or near those wavelengths.", "Sunlight (AM1.5G) offers 50.3 mA/cm² above the band gap of 0.96 eV, of which a film 500 nm thick on a mirror, with no reflection at its front, absorbs 16.2 by direct transitions. With only the radiative loss of a perfect absorber with that gap, a film's efficiency would be 9.6%. With so indirect a gap a real film also absorbs with a phonon's help, as silicon does, and could be far more efficient.", "Spin–orbit coupling, which is left out, narrows the least direct gap by 0.09 eV, and may move the onsets by as much.", "The onsets share the error of HSE06's gap. In our tests on 27 semiconductors to which it gave under 1 eV, HSE06 missed the measured gap by 0.2 eV on average."]}, "run_times": {"this_property": ["HSE06 single point with band energies (7 atoms, 49 k-points, bands at 2 k-points): 25 s on 32 vCPUs (Intel Xeon).", "r²SCAN+rVV10 single point with independent-particle optics, 2 runs (7 atoms, 108 k-points): 74 s (1 k-point for the optics, 14 empty bands) and 19 min (53 empty bands, k·p interpolation between the k-points) on 4 vCPUs (Intel Xeon).", "Together these used 95 vCPU-minutes."]}}